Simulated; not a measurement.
{"formula": "SrPb(OH)2Br2", "space_group": "Cm", "property": "elastic stiffness", "method": {"name": "r²SCAN, from the stresses under strains of about 1% with the atoms relaxed, at 0 K", "program": "dft", "known_error": "In our tests of r²SCAN on semiconductors and insulators without moments, the bulk modulus was typically 6% from the measured one (167 crystals), and the shear modulus 4%, mostly too high (57)."}, "notes": ["The constants are the independent ones, in Voigt's notation, with x along a and y in the plane of a and b.", "The first three moduli are a polycrystal's, as Hill's means of Reuss's and Voigt's bounds, and they give the sound speeds and the Debye temperature. The hydrostatic bulk modulus is a single crystal's, in the limit of zero pressure. The minimum conductivity is Cahill's estimate of what vibrations alone would carry in the same solid fully disordered, at high temperature, and isn't the crystal's.", "An elastically stable crystal can still have unstable vibrations.", "The values leave out spin–orbit coupling.", "The remaining notes are on the crystal's structure and ground state.", "The gap in r²SCAN is typically 20 to 30% too narrow, by our tests.", "With spin–orbit coupling a gap in r²SCAN is usually too narrow, so it needn't be nearer the real one than the gap without."], "structure": {"cell": {"a": 11.566, "b": 4.08, "c": 7.511, "beta": 118.02}, "sites": [["Sr", "2a", 0, 0, 0], ["Pb", "2a", 0.3495, 0, 0.4991], ["O", "2a", 0.3748, 0, 0.8259], ["O", "2a", 0.968, 0, 0.6447], ["H", "2a", 0.0389, 0, 0.6109], ["H", "2a", 0.2933, 0, 0.8321], ["Br", "2a", 0.5858, 0, 0.3902], ["Br", "2a", 0.7287, 0, 0.0396]], "relaxed_in": "r²SCAN", "starting_structure": "a calculated one from the Open Quantum Materials Database"}, "values": {"bulk_modulus_GPa": 29.2, "shear_modulus_GPa": 13.1, "young_modulus_GPa": 34.2, "poisson_ratio": 0.31, "elastically_stable": true, "elastic_constants_GPa": {"C11": 53.3, "C12": 22.3, "C13": 20.7, "C22": 60.9, "C23": 17.9, "C33": 38.7, "C44": 13.0, "C55": 13.7, "C66": 10.2, "C15": -7.2, "C25": -2.9, "C35": -3.1, "C46": -0.1}, "density_g_per_cm3": 5.19, "hydrostatic_bulk_modulus_GPa": 28.0, "bulk_modulus_bounds_GPa": [28.0, 30.5], "shear_modulus_bounds_GPa": [12.7, 13.5], "universal_anisotropy_index": 0.41, "bulk_over_shear_modulus": 2.23, "young_moduli_along_x_y_z_GPa": [37.1, 48.8, 29.0], "linear_compressibilities_along_x_y_z_per_TPa": [10.0, 8.1, 17.6], "longitudinal_sound_speed_km_per_s": 3.0, "transverse_sound_speed_km_per_s": 1.59, "mean_sound_speed_km_per_s": 1.78, "debye_temperature_K": 196, "minimum_lattice_thermal_conductivity_W_per_m_K": 0.47}, "ground_state": {"method": "r²SCAN", "program": "dft", "energy_above_hull_meV_per_atom": 0, "magnetic_order": "none"}, "run_times": {"this_property": ["r²SCAN relaxation in a fixed cell for the elastic constants, 9 runs (8 atoms, 120 k-points): from 5 s to 25 s (both of those: 5 steps) on 16 vCPUs, summing to 2.0 min."]}}